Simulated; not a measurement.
{"material": "amorphous Ga₁O₁.₂₉N₀.₁₄ on Si", "family": "amorphous insulators on silicon, germanium and other cubic channels", "design": {"channel": "Si", "host": "Ga", "guest": null, "share": 0.3, "nitrogen": 0.1}, "what": "one periodic stack of amorphous Ga₁O₁.₂₉N₀.₁₄ and Si(001), with two interfaces", "formula": "Ga58N10O88Si88", "method": "A stack is periodic, with two abrupt interfaces on Si(001), and has no native oxide, interlayer, hydrogen or fixed charge. The insulator has just enough extra anions to take the electrons of the faces' cut bonds. The insulator was melted and quenched between the faces by the learned potential PET-MAD, with every mass set to 25 u, under restraints that keep the channel whole, its back bonds free of anions, the anions apart and the film unpolarised. Then r²SCAN relaxed it for up to about eight steps at one k-point, with the channel's inner planes held, and lined up the two sides by the potentials at their atoms. The insulator's edges are medians over 6 cells of the glass alone, which PET-MAD quenched and r²SCAN relaxed. They are from PBE0 with 1/ε∞ of exact exchange, in one snapshot of PET-MAD's zero-point and 300 K vibrations. The channel's edges are HSE06's at r²SCAN's lattice, with the valence edge raised as spin–orbit coupling raises r²SCAN's. The code is our DFT code, but for the channel's lattice and spin–orbit shift and the glass's ε∞, which are VASP's.", "check_against_measurements": {"summary": "This method failed its check, against internal photoemission from one group on 12 channels and photoemission from seven groups on silicon. Between channels, a change in the insulator's conduction edge over the channel's valence edge was 0.68 eV off (root mean square), where 0.5 was allowed and predicting no change gives 0.70. A change of insulator was 0.69 eV off for electrons, against 0.64, and 0.87 for holes, against 0.92. Without silica, both were about twice as far off as predicting no change. Against internal photoemission, the conduction edges of insulators other than silica lay 0.5 eV too low on silicon, on average, and 0.5 eV too high on germanium. Barriers for holes were 0.7 eV too high on average, and Al₂O₃'s and HfO₂'s on silicon 0.9 to 2.3 eV too high. Nine of the alloy channels weren't compared, SiGe among them. The channel's gap, which the barrier for electrons subtracts, is unchecked, as are the density, the permittivity and the bonds.", "properties": {}}, "caveats": ["The potential feels no long-range field, and it sets where the ions near the interface end up, and so the interface's dipole. Melting eight pairs again in r²SCAN moved their mean barriers by up to 0.7 eV, and the standard errors leave that out.", "A stack has a gap if r²SCAN gives it over 0.3 eV at its one k-point. The others are averaged in, and the mean is unsound if they are the majority.", "By our own rule, a cell is partly crystallised if its cations' strongest Bragg peak is over half a perfect crystal's. Glassy ones have 0.15 to 0.4 of it, and some lie between.", "The hybrid's gaps of these glasses can miss those of real films by about 2 eV either way. Silica's is 9.9 eV against a measured 8.9 (Afanas'ev and Stesmans, 2000)."], "this_stack": {"electron_barrier_ev": null, "hole_barrier_ev": null, "r2scan_gap_at_one_k_point_ev": 0.124}, "mean_of_all_stacks": {"electron_barrier_ev": null, "hole_barrier_ev": null, "percent_with_a_gap": 10.0}, "partly_crystallised": false, "strongest_bragg_peak_of_the_cations": 0.171, "mean_atom_of_the_channel_faces": {"bonds_to_insulator_anions": 2.125, "bonds_to_insulator_cations": 0.0, "bonds_along_the_face": 0.0, "share_with_under_four_bonds": 0.0}, "largest_force_left_ev_angstrom": 0.062, "quench_ps": 15.0, "structure_from_learned_potential": {"lattice_angstrom": [[10.88, 0.0, 0.0], [0.0, 10.88, 0.0], [0.0, 0.0, 33.432]], "sites_fractional": [["Si", 0.0124, 0.0164, 0.4066], ["Si", 0.2191, 0.2227, 0.4068], ["Si", 0.0151, 0.5094, 0.4079], ["Si", 0.2324, 0.711, 0.4094], ["Si", 0.5141, 0.0144, 0.4048], ["Si", 0.7166, 0.2301, 0.4081], ["Si", 0.515, 0.5185, 0.4086], ["Si", 0.7161, 0.7363, 0.415], ["Si", 0.1215, 0.372, 0.3655], ["Si", 0.3686, 0.1222, 0.3667], ["Si", 0.1268, 0.8683, 0.3699], ["Si", 0.3719, 0.6172, 0.3653], ["Si", 0.6206, 0.3768, 0.3671], ["Si", 0.8699, 0.127, 0.3675], ["Si", 0.6234, 0.8707, 0.366], ["Si", 0.8688, 0.6289, 0.3722], ["Si", 0.995, 0.2488, 0.3255], ["Si", 0.2472, 0.9938, 0.3264], ["Si", 0.9962, 0.7489, 0.3282], ["Si", 0.2484, 0.4945, 0.3248], ["Si", 0.4958, 0.2498, 0.3263], ["Si", 0.7495, 0.9978, 0.3261], ["Si", 0.4964, 0.748, 0.3257], ["Si", 0.7512, 0.5017, 0.3276], ["Si", 0.125, 0.125, 0.2847], ["Si", 0.375, 0.375, 0.2847], ["Si", 0.125, 0.625, 0.2847], ["Si", 0.375, 0.875, 0.2847], ["Si", 0.625, 0.125, 0.2847], ["Si", 0.875, 0.375, 0.2847], ["Si", 0.625, 0.625, 0.2847], ["Si", 0.875, 0.875, 0.2847], ["Si", 0.0, 0.0, 0.2441], ["Si", 0.25, 0.25, 0.2441], ["Si", 0.0, 0.5, 0.2441], ["Si", 0.25, 0.75, 0.2441], ["Si", 0.5, 0.0, 0.2441], ["Si", 0.75, 0.25, 0.2441], ["Si", 0.5, 0.5, 0.2441], ["Si", 0.75, 0.75, 0.2441], ["Si", 0.125, 0.375, 0.2034], ["Si", 0.375, 0.125, 0.2034], ["Si", 0.125, 0.875, 0.2034], ["Si", 0.375, 0.625, 0.2034], ["Si", 0.625, 0.375, 0.2034], ["Si", 0.875, 0.125, 0.2034], ["Si", 0.625, 0.875, 0.2034], ["Si", 0.875, 0.625, 0.2034], ["Si", 0.0, 0.25, 0.1627], ["Si", 0.25, 0.0, 0.1627], ["Si", 0.0, 0.75, 0.1627], ["Si", 0.25, 0.5, 0.1627], ["Si", 0.5, 0.25, 0.1627], ["Si", 0.75, 0.0, 0.1627], ["Si", 0.5, 0.75, 0.1627], ["Si", 0.75, 0.5, 0.1627], ["Si", 0.125, 0.125, 0.122], ["Si", 0.375, 0.375, 0.122], ["Si", 0.125, 0.625, 0.122], ["Si", 0.375, 0.875, 0.122], ["Si", 0.625, 0.125, 0.122], ["Si", 0.875, 0.375, 0.122], ["Si", 0.625, 0.625, 0.122], ["Si", 0.875, 0.875, 0.122], ["Si", 0.0042, 0.0031, 0.0808], ["Si", 0.2493, 0.2498, 0.0807], ["Si", 0.0065, 0.4965, 0.0771], ["Si", 0.2484, 0.7537, 0.0806], ["Si", 0.508, 0.9959, 0.0835], ["Si", 0.7428, 0.2486, 0.0803], ["Si", 0.5007, 0.4947, 0.0805], ["Si", 0.7544, 0.7454, 0.0798], ["Si", 0.1352, 0.3688, 0.0335], ["Si", 0.4075, 0.1462, 0.047], ["Si", 0.1412, 0.8933, 0.0378], ["Si", 0.3828, 0.6324, 0.0421], ["Si", 0.565, 0.3141, 0.043], ["Si", 0.8777, 0.1323, 0.0418], ["Si", 0.6356, 0.8787, 0.0407], ["Si", 0.8832, 0.6297, 0.0352], ["Si", 0.971, 0.2668, 0.9951], ["Si", 0.3057, 0.0067, 0.0019], ["Si", 0.9947, 0.7911, 0.9962], ["Si", 0.2816, 0.4992, 0.9993], ["Si", 0.5311, 0.3637, 0.976], ["Si", 0.7778, 0.9897, 0.0014], ["Si", 0.4903, 0.7777, 0.0017], ["Si", 0.7958, 0.5082, 0.9816], ["O", 0.8832, 0.3866, 0.9812], ["Ga", 0.3708, 0.4881, 0.5602], ["O", 0.9029, 0.5951, 0.6864], ["O", 0.8991, 0.7638, 0.741], ["Ga", 0.7124, 0.2296, 0.8399], ["Ga", 0.9185, 0.8887, 0.7788], ["O", 0.3226, 0.7311, 0.4469], ["O", 0.2324, 0.5362, 0.4907], ["O", 0.8205, 0.6044, 0.9415], ["Ga", 0.3697, 0.895, 0.7089], ["O", 0.1623, 0.6841, 0.7214], ["Ga", 0.2407, 0.9577, 0.7855], ["O", 0.1369, 0.2809, 0.6032], ["O", 0.6775, 0.0094, 0.4995], ["O", 0.7265, 0.5219, 0.7523], ["Ga", 0.6625, 0.4291, 0.5466], ["N", 0.655, 0.4568, 0.9586], ["Ga", 0.1365, 0.08, 0.8643], ["Ga", 0.2985, 0.7193, 0.5009], ["Ga", 0.557, 0.2186, 0.7783], ["O", 0.1189, 0.0859, 0.5478], ["Ga", 0.7759, 0.8431, 0.8646], ["N", 0.7325, 0.2218, 0.8964], ["O", 0.5027, 0.2421, 0.9452], ["Ga", 0.2312, 0.2074, 0.5637], ["O", 0.4106, 0.175, 0.8068], ["Ga", 0.2122, 0.6887, 0.9276], ["N", 0.4655, 0.009, 0.6712], ["O", 0.0535, 0.7669, 0.9488], ["O", 0.9346, 0.0303, 0.747], ["Ga", 0.3603, 0.1354, 0.9224], ["Ga", 0.7899, 0.3812, 0.7699], ["Ga", 0.5209, 0.4914, 0.8356], ["O", 0.6154, 0.6237, 0.4203], ["O", 0.1766, 0.0981, 0.8106], ["O", 0.9241, 0.9497, 0.5289], ["Ga", 0.995, 0.8671, 0.9061], ["Ga", 0.9396, 0.4307, 0.6923], ["N", 0.0654, 0.5269, 0.5751], ["O", 0.9175, 0.0195, 0.6061], ["O", 0.2644, 0.0811, 0.9622], ["O", 0.8757, 0.2411, 0.5889], ["O", 0.6157, 0.1215, 0.4163], ["O", 0.3956, 0.8897, 0.986], ["Ga", 0.7736, 0.6549, 0.7251], ["Ga", 0.6162, 0.122, 0.9254], ["O", 0.3637, 0.4263, 0.8447], ["O", 0.8597, 0.1803, 0.5078], ["O", 0.0886, 0.3933, 0.6694], ["Ga", 0.8812, 0.1294, 0.9144], ["O", 0.1742, 0.6222, 0.6412], ["Ga", 0.0662, 0.0086, 0.7108], ["O", 0.9912, 0.1685, 0.8728], ["O", 0.572, 0.5296, 0.6512], ["O", 0.7214, 0.2312, 0.7508], ["O", 0.1081, 0.8384, 0.5864], ["O", 0.0918, 0.8545, 0.7862], ["N", 0.1255, 0.3736, 0.8306], ["Ga", 0.573, 0.1658, 0.6832], ["Ga", 0.3988, 0.7522, 0.809], ["O", 0.4685, 0.9533, 0.4459], ["Ga", 0.1306, 0.4615, 0.5264], ["O", 0.6467, 0.0647, 0.6027], ["Ga", 0.4701, 0.0488, 0.8414], ["Ga", 0.8298, 0.9282, 0.4824], ["O", 0.3289, 0.4396, 0.6116], ["Ga", 0.3297, 0.3132, 0.72], ["O", 0.8824, 0.8887, 0.9851], ["O", 0.1199, 0.6133, 0.4195], ["O", 0.8477, 0.3106, 0.8183], ["O", 0.1241, 0.5913, 0.8898], ["Ga", 0.5545, 0.692, 0.6635], ["O", 0.3576, 0.4715, 0.6959], ["O", 0.1154, 0.1205, 0.419], ["Ga", 0.6878, 0.1774, 0.5027], ["O", 0.2674, 0.2722, 0.4497], ["O", 0.9941, 0.1476, 0.6852], ["Ga", 0.5664, 0.9418, 0.629], ["Ga", 0.3352, 0.0944, 0.6434], ["Ga", 0.0091, 0.7213, 0.6996], ["O", 0.8553, 0.9635, 0.9001], ["Ga", 0.1159, 0.2227, 0.655], ["O", 0.8098, 0.4471, 0.5202], ["O", 0.2715, 0.1821, 0.8787], ["O", 0.1567, 0.8043, 0.5041], ["O", 0.5536, 0.7818, 0.6119], ["Ga", 0.3252, 0.4076, 0.4716], ["O", 0.6249, 0.0994, 0.8184], ["O", 0.6367, 0.782, 0.8905], ["O", 0.9796, 0.182, 0.9552], ["O", 0.4669, 0.4591, 0.4506], ["O", 0.5437, 0.7323, 0.9569], ["O", 0.5206, 0.6466, 0.8165], ["O", 0.4851, 0.2359, 0.7271], ["Ga", 0.8887, 0.3392, 0.4837], ["Ga", 0.8045, 0.1294, 0.6261], ["N", 0.3159, 0.6571, 0.5585], ["O", 0.0296, 0.8739, 0.6762], ["N", 0.4899, 0.0236, 0.9006], ["O", 0.9459, 0.9632, 0.4451], ["Ga", 0.0887, 0.9152, 0.5341], ["O", 0.2913, 0.3512, 0.5339], ["O", 0.0208, 0.3381, 0.5242], ["O", 0.3748, 0.1403, 0.5903], ["Ga", 0.8486, 0.1631, 0.7196], ["O", 0.6297, 0.5093, 0.8812], ["Ga", 0.952, 0.5911, 0.9001], ["O", 0.8105, 0.342, 0.6734], ["Ga", 0.051, 0.9398, 0.6253], ["O", 0.1722, 0.0506, 0.6415], ["Ga", 0.6962, 0.4081, 0.6404], ["O", 0.7401, 0.2776, 0.4546], ["O", 0.7368, 0.1046, 0.6781], ["O", 0.4739, 0.7975, 0.5162], ["O", 0.3469, 0.7486, 0.9035], ["O", 0.2865, 0.2344, 0.6728], ["O", 0.7958, 0.8843, 0.8139], ["N", 0.5928, 0.2719, 0.5389], ["O", 0.0269, 0.559, 0.7778], ["O", 0.608, 0.3532, 0.8124], ["O", 0.761, 0.464, 0.5937], ["O", 0.8961, 0.4337, 0.8902], ["Ga", 0.1285, 0.6891, 0.7777], ["Ga", 0.5768, 0.8765, 0.4794], ["Ga", 0.9417, 0.1166, 0.5522], ["Ga", 0.4802, 0.8448, 0.9124], ["O", 0.9114, 0.7397, 0.8779], ["O", 0.2348, 0.3283, 0.7631], ["Ga", 0.2749, 0.6214, 0.6856], ["O", 0.3584, 0.8361, 0.7603], ["O", 0.5342, 0.542, 0.555], ["O", 0.2043, 0.5825, 0.9686], ["Ga", 0.1509, 0.4528, 0.62], ["Ga", 0.6453, 0.6329, 0.9221], ["Ga", 0.9108, 0.4095, 0.5671], ["Ga", 0.7301, 0.3939, 0.908], ["Ga", 0.1626, 0.6779, 0.5864], ["O", 0.3707, 0.9146, 0.8292], ["O", 0.1324, 0.9333, 0.888], ["Ga", 0.9788, 0.3274, 0.8544], ["O", 0.9668, 0.43, 0.4455], ["O", 0.3943, 0.7437, 0.68], ["O", 0.9476, 0.3457, 0.7425], ["Ga", 0.2713, 0.2645, 0.8224], ["N", 0.727, 0.8035, 0.4608], ["O", 0.2292, 0.9979, 0.7266], ["O", 0.397, 0.4313, 0.9747], ["Ga", 0.5421, 0.2017, 0.5865], ["Ga", 0.485, 0.7133, 0.5633], ["O", 0.7216, 0.0633, 0.9629], ["Ga", 0.2174, 0.5181, 0.847], ["O", 0.2527, 0.6549, 0.8138], ["Ga", 0.0825, 0.4021, 0.7751], ["Ga", 0.4427, 0.414, 0.6504], ["N", 0.5584, 0.2847, 0.6395], ["O", 0.6666, 0.7506, 0.697]]}, "structure_after_r2scan": {"lattice_angstrom": [[10.88, 0.0, 0.0], [0.0, 10.88, 0.0], [0.0, 0.0, 33.432]], "sites_fractional": [["Si", 0.0127, 0.0194, 0.406], ["Si", 0.2177, 0.2265, 0.4057], ["Si", 0.0152, 0.5123, 0.4069], ["Si", 0.2322, 0.7138, 0.4078], ["Si", 0.5133, 0.0175, 0.4041], ["Si", 0.7162, 0.2319, 0.407], ["Si", 0.5161, 0.522, 0.4068], ["Si", 0.716, 0.7391, 0.4134], ["Si", 0.1203, 0.3743, 0.3649], ["Si", 0.3677, 0.1251, 0.3667], ["Si", 0.126, 0.871, 0.37], ["Si", 0.3719, 0.6199, 0.3646], ["Si", 0.621, 0.3787, 0.3665], ["Si", 0.8696, 0.1282, 0.3674], ["Si", 0.6224, 0.8731, 0.3658], ["Si", 0.8686, 0.6314, 0.3721], ["Si", 0.9952, 0.2489, 0.3252], ["Si", 0.2475, 0.9952, 0.3263], ["Si", 0.9973, 0.7497, 0.3279], ["Si", 0.2489, 0.4954, 0.3244], ["Si", 0.4963, 0.2501, 0.326], ["Si", 0.7495, 0.9986, 0.3258], ["Si", 0.4974, 0.7492, 0.3251], ["Si", 0.7522, 0.503, 0.3272], ["Si", 0.125, 0.125, 0.2847], ["Si", 0.375, 0.375, 0.2847], ["Si", 0.125, 0.625, 0.2847], ["Si", 0.375, 0.875, 0.2847], ["Si", 0.625, 0.125, 0.2847], ["Si", 0.875, 0.375, 0.2847], ["Si", 0.625, 0.625, 0.2847], ["Si", 0.875, 0.875, 0.2847], ["Si", 0.0, 0.0, 0.2441], ["Si", 0.25, 0.25, 0.2441], ["Si", 0.0, 0.5, 0.2441], ["Si", 0.25, 0.75, 0.2441], ["Si", 0.5, 0.0, 0.2441], ["Si", 0.75, 0.25, 0.2441], ["Si", 0.5, 0.5, 0.2441], ["Si", 0.75, 0.75, 0.2441], ["Si", 0.125, 0.375, 0.2034], ["Si", 0.375, 0.125, 0.2034], ["Si", 0.125, 0.875, 0.2034], ["Si", 0.375, 0.625, 0.2034], ["Si", 0.625, 0.375, 0.2034], ["Si", 0.875, 0.125, 0.2034], ["Si", 0.625, 0.875, 0.2034], ["Si", 0.875, 0.625, 0.2034], ["Si", 0.0, 0.25, 0.1627], ["Si", 0.25, 0.0, 0.1627], ["Si", 0.0, 0.75, 0.1627], ["Si", 0.25, 0.5, 0.1627], ["Si", 0.5, 0.25, 0.1627], ["Si", 0.75, 0.0, 0.1627], ["Si", 0.5, 0.75, 0.1627], ["Si", 0.75, 0.5, 0.1627], ["Si", 0.125, 0.125, 0.122], ["Si", 0.375, 0.375, 0.122], ["Si", 0.125, 0.625, 0.122], ["Si", 0.375, 0.875, 0.122], ["Si", 0.625, 0.125, 0.122], ["Si", 0.875, 0.375, 0.122], ["Si", 0.625, 0.625, 0.122], ["Si", 0.875, 0.875, 0.122], ["Si", 0.0041, 0.0038, 0.0808], ["Si", 0.2487, 0.2503, 0.0809], ["Si", 0.0069, 0.497, 0.0771], ["Si", 0.2492, 0.754, 0.0807], ["Si", 0.5076, 0.9963, 0.0836], ["Si", 0.7427, 0.2491, 0.0803], ["Si", 0.5007, 0.4947, 0.0806], ["Si", 0.7548, 0.7461, 0.0801], ["Si", 0.1369, 0.3711, 0.0333], ["Si", 0.4072, 0.1474, 0.0473], ["Si", 0.1434, 0.8958, 0.038], ["Si", 0.3842, 0.6336, 0.042], ["Si", 0.5642, 0.3137, 0.0433], ["Si", 0.879, 0.1349, 0.0419], ["Si", 0.6368, 0.8803, 0.041], ["Si", 0.8858, 0.6327, 0.0357], ["Si", 0.9728, 0.2702, 0.9955], ["Si", 0.3078, 0.0098, 0.0019], ["Si", 0.9959, 0.7952, 0.9966], ["Si", 0.2829, 0.5025, 0.9989], ["Si", 0.5328, 0.3676, 0.9766], ["Si", 0.7787, 0.9925, 0.0018], ["Si", 0.492, 0.7797, 0.002], ["Si", 0.7985, 0.5124, 0.982], ["O", 0.8858, 0.3902, 0.9812], ["Ga", 0.3694, 0.4927, 0.5591], ["O", 0.9017, 0.6052, 0.6874], ["O", 0.8986, 0.771, 0.7424], ["Ga", 0.7172, 0.237, 0.8396], ["Ga", 0.9175, 0.8984, 0.7789], ["O", 0.3226, 0.7325, 0.4456], ["O", 0.2304, 0.5412, 0.4894], ["O", 0.8237, 0.6084, 0.9419], ["Ga", 0.3703, 0.9037, 0.7091], ["O", 0.1583, 0.6868, 0.7221], ["Ga", 0.238, 0.9663, 0.7849], ["O", 0.137, 0.2885, 0.6031], ["O", 0.6775, 0.0139, 0.4985], ["O", 0.7325, 0.532, 0.7557], ["Ga", 0.6616, 0.4341, 0.5462], ["N", 0.6576, 0.461, 0.9597], ["Ga", 0.1415, 0.0876, 0.8651], ["Ga", 0.3008, 0.7276, 0.4996], ["Ga", 0.5602, 0.2293, 0.7782], ["O", 0.1166, 0.0932, 0.5474], ["Ga", 0.7783, 0.8502, 0.8655], ["N", 0.7364, 0.2278, 0.8966], ["O", 0.5064, 0.2473, 0.9451], ["Ga", 0.2286, 0.2144, 0.5632], ["O", 0.4154, 0.1847, 0.8083], ["Ga", 0.2142, 0.6941, 0.9279], ["N", 0.4638, 0.0165, 0.6707], ["O", 0.0558, 0.7721, 0.9493], ["O", 0.9309, 0.0365, 0.746], ["Ga", 0.3645, 0.1405, 0.9223], ["Ga", 0.799, 0.3901, 0.7702], ["Ga", 0.5254, 0.4997, 0.8359], ["O", 0.6159, 0.6267, 0.4195], ["O", 0.1811, 0.1054, 0.8116], ["O", 0.9236, 0.9549, 0.528], ["Ga", 0.9982, 0.8728, 0.9063], ["Ga", 0.9403, 0.4412, 0.6924], ["N", 0.0666, 0.5329, 0.5739], ["O", 0.9138, 0.021, 0.6056], ["O", 0.2684, 0.0819, 0.9615], ["O", 0.8762, 0.245, 0.5884], ["O", 0.6155, 0.124, 0.4162], ["O", 0.397, 0.8918, 0.9866], ["Ga", 0.7722, 0.6625, 0.726], ["Ga", 0.6204, 0.1275, 0.9255], ["O", 0.3672, 0.4366, 0.8451], ["O", 0.8571, 0.1868, 0.5076], ["O", 0.0853, 0.4024, 0.6679], ["Ga", 0.8854, 0.1365, 0.914], ["O", 0.1744, 0.6313, 0.6404], ["Ga", 0.0642, 0.0185, 0.7099], ["O", 0.9959, 0.1766, 0.8731], ["O", 0.5723, 0.5365, 0.6518], ["O", 0.7281, 0.2409, 0.7522], ["O", 0.1065, 0.8446, 0.5854], ["O", 0.0907, 0.8642, 0.7876], ["N", 0.131, 0.3809, 0.8315], ["Ga", 0.5672, 0.1712, 0.6818], ["Ga", 0.4028, 0.7613, 0.8089], ["O", 0.4674, 0.9574, 0.4456], ["Ga", 0.1312, 0.4645, 0.5253], ["O", 0.6442, 0.0717, 0.6009], ["Ga", 0.4771, 0.0554, 0.841], ["Ga", 0.8292, 0.9317, 0.4811], ["O", 0.3285, 0.4491, 0.611], ["Ga", 0.3304, 0.32, 0.7198], ["O", 0.8835, 0.8922, 0.985], ["O", 0.1207, 0.6155, 0.4185], ["O", 0.8525, 0.3189, 0.8191], ["O", 0.1256, 0.6003, 0.8897], ["Ga", 0.5538, 0.7, 0.6631], ["O", 0.3528, 0.4769, 0.695], ["O", 0.115, 0.1242, 0.4182], ["Ga", 0.6858, 0.1821, 0.5016], ["O", 0.2641, 0.2787, 0.4488], ["O", 0.9926, 0.159, 0.6861], ["Ga", 0.5661, 0.9461, 0.6283], ["Ga", 0.331, 0.0995, 0.6429], ["Ga", 0.0071, 0.7313, 0.7002], ["O", 0.8594, 0.9707, 0.9005], ["Ga", 0.1132, 0.2315, 0.6547], ["O", 0.8082, 0.4519, 0.5196], ["O", 0.2736, 0.1917, 0.8799], ["O", 0.1621, 0.8167, 0.503], ["O", 0.5495, 0.7838, 0.6109], ["Ga", 0.3215, 0.4179, 0.4677], ["O", 0.6295, 0.1083, 0.8179], ["O", 0.6398, 0.788, 0.8911], ["O", 0.9823, 0.1858, 0.9555], ["O", 0.467, 0.463, 0.4489], ["O", 0.5459, 0.7366, 0.9571], ["O", 0.5243, 0.6545, 0.8165], ["O", 0.4876, 0.2459, 0.7272], ["Ga", 0.8869, 0.3447, 0.4828], ["Ga", 0.7995, 0.131, 0.6235], ["N", 0.3148, 0.6616, 0.5568], ["O", 0.0281, 0.8816, 0.6761], ["N", 0.4943, 0.0302, 0.9006], ["O", 0.9493, 0.9687, 0.4458], ["Ga", 0.0886, 0.9232, 0.533], ["O", 0.2862, 0.3572, 0.534], ["O", 0.0182, 0.3441, 0.5237], ["O", 0.3711, 0.1491, 0.59], ["Ga", 0.8428, 0.1668, 0.7178], ["O", 0.6322, 0.5162, 0.8823], ["Ga", 0.9544, 0.5979, 0.9004], ["O", 0.8074, 0.3552, 0.676], ["Ga", 0.0489, 0.9444, 0.6247], ["O", 0.1667, 0.0578, 0.6412], ["Ga", 0.6952, 0.4139, 0.6409], ["O", 0.7401, 0.2822, 0.4534], ["O", 0.7339, 0.1147, 0.6766], ["O", 0.4748, 0.7996, 0.5148], ["O", 0.349, 0.7554, 0.9046], ["O", 0.2818, 0.2376, 0.6739], ["O", 0.7988, 0.8979, 0.8155], ["N", 0.5925, 0.2771, 0.5383], ["O", 0.0342, 0.5703, 0.7845], ["O", 0.6103, 0.3604, 0.8139], ["O", 0.7605, 0.466, 0.5937], ["O", 0.8992, 0.4403, 0.8906], ["Ga", 0.1323, 0.7007, 0.7787], ["Ga", 0.5774, 0.8807, 0.4782], ["Ga", 0.9396, 0.1213, 0.5511], ["Ga", 0.4829, 0.8517, 0.9117], ["O", 0.9132, 0.7463, 0.8785], ["O", 0.2404, 0.3396, 0.764], ["Ga", 0.2727, 0.6293, 0.6854], ["O", 0.3526, 0.8429, 0.7609], ["O", 0.5326, 0.5453, 0.5543], ["O", 0.2046, 0.5828, 0.9676], ["Ga", 0.1511, 0.4608, 0.6191], ["Ga", 0.6471, 0.6385, 0.923], ["Ga", 0.9103, 0.4154, 0.5663], ["Ga", 0.7335, 0.4001, 0.9085], ["Ga", 0.1626, 0.6847, 0.585], ["O", 0.3799, 0.9217, 0.8298], ["O", 0.1353, 0.9412, 0.889], ["Ga", 0.9838, 0.3356, 0.8547], ["O", 0.9694, 0.4363, 0.4458], ["O", 0.3939, 0.7495, 0.6812], ["O", 0.9559, 0.3651, 0.7434], ["Ga", 0.2765, 0.2739, 0.8234], ["N", 0.727, 0.8079, 0.4594], ["O", 0.225, 0.0055, 0.7273], ["O", 0.3984, 0.4346, 0.9743], ["Ga", 0.539, 0.2082, 0.5857], ["Ga", 0.4839, 0.7169, 0.5624], ["O", 0.7217, 0.0649, 0.9632], ["Ga", 0.22, 0.5279, 0.8467], ["O", 0.2572, 0.6656, 0.8148], ["Ga", 0.0894, 0.4149, 0.776], ["Ga", 0.4421, 0.4234, 0.6498], ["N", 0.556, 0.2926, 0.6388], ["O", 0.6652, 0.7555, 0.6977]]}, "definitions": "The barrier for holes is the channel's valence edge less the insulator's, and that for electrons is the insulator's conduction edge less the channel's. By our own rule, the glass's valence edge passes over one filled level for every 20 anions, which in oxides usually puts it 0.2 to 0.7 eV under the highest, and with nitrogen can put it further. Its conduction edge passes over up to as many empty levels that are spread over fewer than ten atoms.", "notes_on_the_results": {"why_null": "Most of this design's stacks have no gap, so charge can cross their interfaces and pin the line-up. The mean barriers are left null, as are those of each stack with no gap."}, "run_times": ["r²SCAN and HSE06 on the channel's crystal in our DFT code (8 atoms): 26 s on 16 vCPUs (Intel Xeon).", "melt, quench and vibrations of the glass with PET-MAD, 6 runs (124 atoms): 2,705 to 3,780 s each on 4 vCPUs (AMD EPYC).", "r²SCAN relaxation of the glass in our DFT code, 6 runs (124 atoms): 162 to 2,187 s each on 16 vCPUs (AMD EPYC, Intel Xeon).", "levels of the glass in our DFT code, once with HSE06 and twice with dielectric-dependent PBE0, 6 runs (124 atoms): 413 to 1,172 s each on 16 vCPUs (AMD EPYC, Intel Xeon).", "melt and quench of the insulator on the channel with PET-MAD, 10 runs (244 atoms): 578 to 1,293 s each on 16 vCPUs (AMD EPYC, Intel Xeon).", "r²SCAN relaxation of the stack in our DFT code, 10 runs (244 atoms): 137 to 355 s each on 16 vCPUs (AMD EPYC, Intel Xeon)."]}